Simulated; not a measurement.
{"formula": "Ni3As2", "space_group": "Ibam", "property": "optical response and colour of a metal", "method": {"name": "r²SCAN", "program": "dft", "known_error": "In our tests on 21 metals, its reflectance near 633 nm missed the measured one by 4 percentage points in the median, but by 19 to 28 in copper, TiN and AuAl₂, and in an earlier test by 38 in VN."}, "notes": ["The spectrum is that of independent particles, without local fields or spin–orbit coupling. The free electrons' damping isn't calculated, but taken as 0.1 eV. The transitions between bands are smeared by 0.1 eV, and their lifetimes, which would smooth peaks and dips, are left out.", "A reflectance is a flat surface's at normal incidence, and the colour is that of its mirror reflection in daylight. They and ε are means over polarisations. The film is free-standing and has that mean ε, and the sunlight is AM1.5G. The sphere is far smaller than the wavelength, and a value for a range is a mean over photon energy.", "The lowest plasmon is taken as the first energy at which ε₁ rises through zero with an ε₂ under 2, or under 5 if that zero is sharp. The strongest peak of energy loss can lie far higher. Over 8 eV ε₁ often grazes zero, so the plasmon can be many eV wide, and another zero could have counted. Its energy hasn't been tested against measurement."], "values": {"unscreened_plasma_energy_of_free_electrons_eV": 4.11, "least_unscreened_plasma_energy_over_polarisations_eV": 3.83, "polarisation_of_plasmon_and_onset": "along b", "lowest_plasmon_eV": 20.26, "interband_onset_eV": null, "reflectance_percent": {"450 nm": 58, "550 nm": 59, "633 nm": 59, "650 nm": 61}, "permittivity_at_633_nm": {"ε1": -4.1, "ε2": 23}, "interband_ε2": {"0.5 eV": 58, "0.75 eV": 48, "1 eV": 49, "1.25 eV": 38, "1.5 eV": 33, "2 eV": 23, "3 eV": 13, "5 eV": 8.8}, "plasmonic_quality_−ε1/ε2_at_633_nm": 0.18, "colour_CIELAB": {"L*": 81, "a*": -1, "b*": 1, "C*": 2}, "sunlight_absorbed_by_an_opaque_piece_percent": 38, "daylight_through_a_10_nm_film_percent": 19, "width_of_hyperbolic_range_eV": 0.0, "absorption_of_a_small_sphere_in_water_um2_per_um3": {"400 to 700 nm": 15, "700 to 1350 nm": 4.0}, "mean_interband_ε2_from_800_to_2500_nm": 44}, "structure": {"cell": {"a": 5.825, "b": 9.691, "c": 4.678}, "sites": [["Ni", "4a", 0, 0, 0.25], ["Ni", "8j", 0.1343, 0.3936, 0], ["As", "8j", 0.2428, 0.1492, 0]], "relaxed_in": "r²SCAN", "starting_structure": "a calculated one from the Alexandria database"}, "ground_state": {"method": "r²SCAN", "program": "dft", "energy_above_hull_meV_per_atom": 30, "magnetic_order": "none"}, "notes_on_the_results": {"notes": ["The free electrons' plasma energy is 4.11 eV (3.8 along a, 4.5 along b and 3.9 along c). The plasmon is given for light polarised along b, where the crystal conducts best. That polarisation's ε₁ first rises through zero at 4.02 eV, but with an ε₂ of 9.8 that is too damped to count as a plasmon. The lowest zero that is sharp, or has little loss, is the plasmon at 20.26 eV.", "For light polarised along b, the ε₂ of the transitions between bands is already over 1 at 0.3 eV, the lowest energy that is looked at, so no onset is given. A clear window, in which it stays under 1 just above the plasmon, is looked for only where the plasmon lies under 5 eV.", "At 633 nm, depending on the polarisation, it reflects 55% along a, 61% along b and 62% along c, a contrast of 7 points.", "The absorption of a small sphere of it in water has no strong, clear peak between 0.5 and 5 eV, but rises to 61 μm² per μm³ by 5 eV. The sphere's plasmon needs ε₁ near −3.5 and a small ε₂.", "From 6.75 eV to 8 eV, the highest that is looked at, ε₁ is negative for one polarisation and positive for another, and that is the widest of several such stretches. But to count as hyperbolic it has to be larger in size than ε₂ in both, and no such range is 0.05 eV wide. Within that stretch it comes nearest at 7.34 eV, where ε is 0.49 + 4.0i along a, −0.53 + 4.3i along b and −0.40 + 4.4i along c.", "The remaining notes are on the crystal's structure and ground state.", "An estimate puts this formula's other structure higher. It rests on a stored DFT result in the DFT code's r²SCAN."]}, "run_times": {"this_property": ["r²SCAN single point with independent-particle optics (10 atoms, 480 k-points, 240-point k-mesh for the optics, 157 bands, k·p interpolation between the k-points): 2.4 min on 4 vCPUs (Intel Xeon)."]}}